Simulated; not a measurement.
{"formula": "Sr3NiGa10", "space_group": "Pmmm", "property": "plasma frequency and Fermi velocity", "method": {"name": "r²SCAN", "program": "The DFT code and BoltzTraP2 26.3.1", "known_error": "In our tests on 28 metals, its plasma frequencies missed the measured ones by 13% in the median and were mostly too high, most of all in the magnets Fe and FeSn, at 1.7 and 2.6 times the measured."}, "notes": ["BoltzTraP2 interpolated the bands from 847 irreducible k-points. The sums over the Fermi surface are at 300 K, without spin–orbit coupling. The plasma frequency is Drude's, unscreened. All electrons are taken to have one mean free path λ, which isn't calculated. Correlations that make electrons heavier are left out."], "values": {"plasma_frequency_eV": 3.9, "rms_fermi_velocity_1e5_m_per_s": 5.65, "resistivity_times_mean_free_path_1e-16_ohm_m2": 19.6, "lowest_plasma_frequency_eV": 2.47, "highest_plasma_frequency_eV": 4.45, "resistivity_times_mean_free_path_along_best_axis_1e-16_ohm_m2": 14.8, "resistivity_times_mean_free_path_along_worst_axis_1e-16_ohm_m2": 43.7}, "structure": {"cell": {"a": 4.316, "b": 4.417, "c": 15.52}, "sites": [["Sr", "1a", 0, 0, 0], ["Sr", "2s", 0.5, 0, 0.2515], ["Ni", "1d", 0.5, 0, 0.5], ["Ga", "2q", 0, 0, 0.4177], ["Ga", "2r", 0, 0.5, 0.1609], ["Ga", "2r", 0, 0.5, 0.322], ["Ga", "2t", 0.5, 0.5, 0.082], ["Ga", "2t", 0.5, 0.5, 0.4181]], "relaxed_in": "r²SCAN", "starting_structure": "a calculated one, made by putting other elements into a structure from the Materials Project or the Crystallography Open Database and relaxing it with the learned potential PET-OMat"}, "ground_state": {"method": "r²SCAN", "program": "dft", "energy_above_hull_meV_per_atom": 34, "magnetic_order": "none"}, "notes_on_the_results": {"notes": ["The plasma frequency is 4.45 eV along a, 4.44 along b and 2.47 along c, with a root mean square of 3.90. On their own k-mesh, these sums have 0.39 states per eV and atom at the Fermi level.", "The resistivity times λ is 14.8 × 10⁻¹⁶ Ω m² along b, 15.9 along a and 43.7 along c, with a harmonic mean of 19.6."]}, "run_times": {"this_property": ["r²SCAN single point with band energies, 7 runs (14 atoms, 160 k-points): from 19 s (bands at 342 k-points) to 58 s (bands at 847 k-points) on 16 vCPUs, summing to 3.9 min.", "BoltzTraP2, band interpolation and Boltzmann transport, 4 runs (14 atoms, 8 bands): from 3 s (66 irreducible k-points) to 8 s (847 irreducible k-points) on 4 vCPUs (AMD EPYC), summing to 22 s.", "Together these used 63 vCPU-minutes."]}}